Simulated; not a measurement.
{"material": "amorphous Hf₀.₆Y₀.₄O₁.₈ on SiGe₃", "family": "amorphous insulators on silicon, germanium and other cubic channels", "design": {"channel": "SiGe3", "host": "Hf", "guest": "Y", "share": 0.4, "nitrogen": 0}, "what": "one periodic stack of amorphous Hf₀.₆Y₀.₄O₁.₈ and SiGe₃(001), with two interfaces", "formula": "Hf24Y16Ge64O88Si24", "method": "A stack is periodic, with two abrupt interfaces on SiGe₃(001), and has no native oxide, interlayer, hydrogen or fixed charge. The insulator has just enough extra anions to take the electrons of the faces' cut bonds. The channel is an unstrained, ordered cell of eight atoms, and not a random alloy. The insulator was melted and quenched between the faces by the learned potential PET-MAD, with every mass set to 25 u, under restraints that keep the channel whole, its back bonds free of anions, the anions apart and the film unpolarised. Then r²SCAN relaxed it for up to about eight steps at one k-point, with the channel's inner planes held, and lined up the two sides by the potentials at their atoms. The insulator's edges are medians over 6 cells of the glass alone, which PET-MAD quenched and r²SCAN relaxed. They are from PBE0 with 1/ε∞ of exact exchange, in one snapshot of PET-MAD's zero-point and 300 K vibrations. The channel's edges are HSE06's at r²SCAN's lattice, with the valence edge raised as spin–orbit coupling raises r²SCAN's. The code is our DFT code, but for the channel's lattice and spin–orbit shift and the glass's ε∞, which are VASP's.", "check_against_measurements": {"summary": "This method failed its check, against internal photoemission from one group on 12 channels and photoemission from seven groups on silicon. Between channels, a change in the insulator's conduction edge over the channel's valence edge was 0.68 eV off (root mean square), where 0.5 was allowed and predicting no change gives 0.70. A change of insulator was 0.69 eV off for electrons, against 0.64, and 0.87 for holes, against 0.92. Without silica, both were about twice as far off as predicting no change. Against internal photoemission, the conduction edges of insulators other than silica lay 0.5 eV too low on silicon, on average, and 0.5 eV too high on germanium. Barriers for holes were 0.7 eV too high on average, and Al₂O₃'s and HfO₂'s on silicon 0.9 to 2.3 eV too high. Nine of the alloy channels weren't compared, SiGe among them. The channel's gap, which the barrier for electrons subtracts, is unchecked, as are the density, the permittivity and the bonds.", "properties": {}}, "caveats": ["The potential feels no long-range field, and it sets where the ions near the interface end up, and so the interface's dipole. Melting eight pairs again in r²SCAN moved their mean barriers by up to 0.7 eV, and the standard errors leave that out.", "A stack has a gap if r²SCAN gives it over 0.3 eV at its one k-point. The others are averaged in, and the mean is unsound if they are the majority.", "By our own rule, a cell is partly crystallised if its cations' strongest Bragg peak is over half a perfect crystal's. Glassy ones have 0.15 to 0.4 of it, and some lie between.", "The hybrid's gaps of these glasses can miss those of real films by about 2 eV either way. Silica's is 9.9 eV against a measured 8.9 (Afanas'ev and Stesmans, 2000)."], "this_stack": {"electron_barrier_ev": 2.326, "hole_barrier_ev": 3.085, "r2scan_gap_at_one_k_point_ev": 1.202}, "mean_of_all_stacks": {"electron_barrier_ev": 2.504, "hole_barrier_ev": 2.902, "percent_with_a_gap": 90.0}, "partly_crystallised": false, "strongest_bragg_peak_of_the_cations": 0.205, "mean_atom_of_the_channel_faces": {"bonds_to_insulator_anions": 2.062, "bonds_to_insulator_cations": 0.0, "bonds_along_the_face": 0.0, "share_with_under_four_bonds": 0.0}, "largest_force_left_ev_angstrom": 0.094, "quench_ps": 13.8, "structure_from_learned_potential": {"lattice_angstrom": [[11.229, 0.0, 0.0], [0.0, 11.229, 0.0], [0.0, 0.0, 30.316]], "sites_fractional": [["Ge", 0.9973, 0.0045, 0.4615], ["Ge", 0.2045, 0.2228, 0.4637], ["Ge", 0.9759, 0.4711, 0.454], ["Ge", 0.2605, 0.7506, 0.4683], ["Ge", 0.4594, 0.9799, 0.4629], ["Ge", 0.7571, 0.267, 0.4658], ["Ge", 0.4974, 0.5085, 0.4568], ["Ge", 0.7222, 0.7244, 0.4606], ["Ge", 0.3532, 0.1178, 0.4161], ["Ge", 0.3598, 0.6234, 0.4136], ["Ge", 0.8623, 0.124, 0.4169], ["Ge", 0.865, 0.6202, 0.4134], ["Si", 0.116, 0.3619, 0.4116], ["Si", 0.1233, 0.8679, 0.42], ["Si", 0.619, 0.3684, 0.4163], ["Si", 0.6172, 0.8793, 0.4199], ["Si", 0.2388, 0.9903, 0.3706], ["Si", 0.242, 0.4922, 0.3701], ["Si", 0.7425, 0.9953, 0.3724], ["Si", 0.7414, 0.4921, 0.37], ["Ge", 0.991, 0.241, 0.3684], ["Ge", 0.9988, 0.7493, 0.372], ["Ge", 0.4923, 0.2439, 0.3723], ["Ge", 0.498, 0.7511, 0.3717], ["Ge", 0.1264, 0.1236, 0.3241], ["Ge", 0.3736, 0.3764, 0.3241], ["Ge", 0.1264, 0.6236, 0.3241], ["Ge", 0.3736, 0.8764, 0.3241], ["Ge", 0.6264, 0.1236, 0.3241], ["Ge", 0.8736, 0.3764, 0.3241], ["Ge", 0.6264, 0.6236, 0.3241], ["Ge", 0.8736, 0.8764, 0.3241], ["Ge", 0.0014, 0.9986, 0.2768], ["Ge", 0.2486, 0.2514, 0.2768], ["Ge", 0.0014, 0.4986, 0.2768], ["Ge", 0.2486, 0.7514, 0.2768], ["Ge", 0.5014, 0.9986, 0.2768], ["Ge", 0.7486, 0.2514, 0.2768], ["Ge", 0.5014, 0.4986, 0.2768], ["Ge", 0.7486, 0.7514, 0.2768], ["Ge", 0.3736, 0.1236, 0.2305], ["Ge", 0.3736, 0.6236, 0.2305], ["Ge", 0.8736, 0.1236, 0.2305], ["Ge", 0.8736, 0.6236, 0.2305], ["Si", 0.1264, 0.3764, 0.2305], ["Si", 0.1264, 0.8764, 0.2305], ["Si", 0.6264, 0.3764, 0.2305], ["Si", 0.6264, 0.8764, 0.2305], ["Si", 0.2486, 0.9986, 0.1852], ["Si", 0.2486, 0.4986, 0.1852], ["Si", 0.7486, 0.9986, 0.1852], ["Si", 0.7486, 0.4986, 0.1852], ["Ge", 0.0014, 0.2514, 0.1852], ["Ge", 0.0014, 0.7514, 0.1852], ["Ge", 0.5014, 0.2514, 0.1852], ["Ge", 0.5014, 0.7514, 0.1852], ["Ge", 0.1264, 0.1236, 0.1389], ["Ge", 0.3736, 0.3764, 0.1389], ["Ge", 0.1264, 0.6236, 0.1389], ["Ge", 0.3736, 0.8764, 0.1389], ["Ge", 0.6264, 0.1236, 0.1389], ["Ge", 0.8736, 0.3764, 0.1389], ["Ge", 0.6264, 0.6236, 0.1389], ["Ge", 0.8736, 0.8764, 0.1389], ["Ge", 0.0037, 0.0021, 0.0901], ["Ge", 0.2515, 0.2513, 0.0857], ["Ge", 0.0102, 0.4947, 0.0877], ["Ge", 0.2499, 0.7482, 0.0923], ["Ge", 0.5008, 0.007, 0.0902], ["Ge", 0.7555, 0.2428, 0.0908], ["Ge", 0.5049, 0.4992, 0.0916], ["Ge", 0.7538, 0.7429, 0.0911], ["Ge", 0.3846, 0.1307, 0.0364], ["Ge", 0.3766, 0.6247, 0.0463], ["Ge", 0.8792, 0.1214, 0.0393], ["Ge", 0.8828, 0.6192, 0.0416], ["Si", 0.141, 0.3854, 0.0345], ["Si", 0.1371, 0.8807, 0.0472], ["Si", 0.6373, 0.3754, 0.0487], ["Si", 0.6345, 0.8799, 0.0502], ["Si", 0.2786, 0.9701, 0.9986], ["Si", 0.2936, 0.5026, 0.9901], ["Si", 0.7726, 0.9641, 0.0009], ["Si", 0.7748, 0.4669, 0.0016], ["Ge", 0.9938, 0.2648, 0.9882], ["Ge", 0.997, 0.774, 0.0006], ["Ge", 0.5054, 0.2933, 0.9925], ["Ge", 0.49, 0.7756, 0.0064], ["Y", 0.105, 0.733, 0.6074], ["O", 0.6445, 0.7198, 0.7704], ["Hf", 0.8494, 0.8504, 0.5579], ["O", 0.5987, 0.653, 0.8622], ["O", 0.3696, 0.2091, 0.6738], ["O", 0.6116, 0.6131, 0.4752], ["O", 0.1097, 0.9258, 0.7939], ["O", 0.8652, 0.0211, 0.8491], ["O", 0.677, 0.5654, 0.684], ["Hf", 0.9573, 0.1838, 0.868], ["O", 0.6996, 0.0029, 0.9578], ["O", 0.595, 0.2658, 0.7234], ["O", 0.1543, 0.2581, 0.8556], ["Hf", 0.0099, 0.8836, 0.8479], ["O", 0.367, 0.9104, 0.7869], ["O", 0.9527, 0.311, 0.5682], ["Hf", 0.1557, 0.6695, 0.9022], ["Y", 0.0547, 0.1339, 0.5679], ["Hf", 0.4263, 0.3372, 0.6313], ["O", 0.3776, 0.42, 0.8641], ["O", 0.2257, 0.0846, 0.5955], ["Hf", 0.9435, 0.4901, 0.5607], ["O", 0.4974, 0.2286, 0.8024], ["O", 0.8045, 0.4042, 0.7605], ["O", 0.0536, 0.7374, 0.9489], ["O", 0.9328, 0.6845, 0.5783], ["Y", 0.4738, 0.263, 0.8845], ["O", 0.1138, 0.5377, 0.5837], ["O", 0.3061, 0.4302, 0.7816], ["Hf", 0.7307, 0.7509, 0.8284], ["O", 0.8945, 0.3515, 0.8607], ["O", 0.0579, 0.4602, 0.8001], ["O", 0.9233, 0.9493, 0.5079], ["O", 0.5144, 0.7991, 0.6752], ["Hf", 0.7085, 0.1538, 0.6977], ["O", 0.6572, 0.9227, 0.8256], ["O", 0.0957, 0.505, 0.8857], ["Y", 0.4575, 0.554, 0.8202], ["O", 0.0807, 0.0418, 0.8714], ["O", 0.0429, 0.217, 0.9334], ["Hf", 0.2119, 0.1377, 0.9108], ["O", 0.2564, 0.5827, 0.9485], ["O", 0.7689, 0.736, 0.5153], ["O", 0.7997, 0.1796, 0.9033], ["Y", 0.5069, 0.6042, 0.6591], ["Y", 0.5078, 0.8316, 0.7432], ["O", 0.6903, 0.5097, 0.9608], ["O", 0.7737, 0.5019, 0.5739], ["O", 0.5609, 0.7284, 0.958], ["O", 0.4592, 0.0652, 0.5111], ["O", 0.4932, 0.2041, 0.5907], ["Y", 0.6878, 0.1404, 0.5813], ["Hf", 0.8954, 0.2884, 0.6357], ["Hf", 0.776, 0.9963, 0.7787], ["Hf", 0.6816, 0.6615, 0.9201], ["O", 0.0776, 0.9832, 0.6847], ["Y", 0.8302, 0.6448, 0.6465], ["O", 0.6088, 0.7018, 0.603], ["O", 0.2364, 0.2919, 0.5134], ["O", 0.8636, 0.3689, 0.9731], ["Hf", 0.2517, 0.7783, 0.804], ["O", 0.8908, 0.1077, 0.6112], ["O", 0.3149, 0.0956, 0.8524], ["Hf", 0.7363, 0.5669, 0.747], ["O", 0.8727, 0.6531, 0.7189], ["O", 0.0474, 0.5075, 0.5037], ["O", 0.9933, 0.7755, 0.662], ["Hf", 0.1749, 0.0999, 0.8076], ["O", 0.9953, 0.7048, 0.8606], ["O", 0.7951, 0.8383, 0.628], ["O", 0.885, 0.2209, 0.6975], ["O", 0.0093, 0.916, 0.5898], ["Hf", 0.2101, 0.4266, 0.841], ["Hf", 0.751, 0.3622, 0.909], ["Hf", 0.9417, 0.5292, 0.8482], ["O", 0.5104, 0.4778, 0.6048], ["O", 0.8444, 0.9676, 0.7167], ["Y", 0.2322, 0.5536, 0.7324], ["O", 0.1994, 0.6043, 0.6609], ["Y", 0.9784, 0.3212, 0.754], ["O", 0.2382, 0.1636, 0.7516], ["O", 0.453, 0.9324, 0.5965], ["O", 0.4441, 0.4842, 0.5108], ["Y", 0.193, 0.1333, 0.6761], ["O", 0.8753, 0.8708, 0.9847], ["O", 0.0086, 0.1716, 0.8], ["O", 0.3989, 0.4483, 0.6872], ["O", 0.759, 0.8113, 0.8935], ["O", 0.6131, 0.0057, 0.7478], ["O", 0.8586, 0.3865, 0.4795], ["O", 0.7184, 0.2627, 0.6393], ["O", 0.5801, 0.4721, 0.773], ["Y", 0.2495, 0.4792, 0.5349], ["O", 0.3721, 0.8577, 0.4815], ["Y", 0.9905, 0.8053, 0.7347], ["O", 0.5678, 0.084, 0.8792], ["Hf", 0.7189, 0.0112, 0.8933], ["O", 0.1843, 0.8248, 0.8661], ["O", 0.7138, 0.2104, 0.5156], ["Hf", 0.606, 0.8769, 0.6231], ["O", 0.3821, 0.679, 0.7659], ["O", 0.655, 0.0379, 0.651], ["O", 0.2048, 0.0099, 0.9557], ["O", 0.0808, 0.2512, 0.6371], ["O", 0.8198, 0.6062, 0.8078], ["Hf", 0.6584, 0.3148, 0.7891], ["Hf", 0.9284, 0.9566, 0.6515], ["O", 0.3433, 0.2221, 0.934], ["Y", 0.3998, 0.2946, 0.7398], ["O", 0.2327, 0.6794, 0.5181], ["Hf", 0.3893, 0.0731, 0.5712], ["O", 0.4059, 0.4161, 0.9803], ["O", 0.1417, 0.7091, 0.7597], ["O", 0.0965, 0.1145, 0.4882], ["O", 0.2762, 0.3812, 0.603], ["O", 0.595, 0.2925, 0.9424], ["O", 0.1222, 0.3981, 0.7077], ["O", 0.9487, 0.4666, 0.6366], ["O", 0.8077, 0.5395, 0.8947], ["O", 0.8782, 0.8428, 0.7978], ["Hf", 0.1379, 0.4412, 0.6425], ["O", 0.3787, 0.8735, 0.9837], ["Y", 0.4873, 0.0399, 0.8169], ["Y", 0.6108, 0.5693, 0.5526], ["O", 0.7669, 0.1709, 0.7755], ["O", 0.6984, 0.9484, 0.5649], ["O", 0.2688, 0.6241, 0.8424], ["O", 0.6458, 0.356, 0.8561]]}, "structure_after_r2scan": {"lattice_angstrom": [[11.229, 0.0, 0.0], [0.0, 11.229, 0.0], [0.0, 0.0, 30.316]], "sites_fractional": [["Ge", 0.0041, 0.0141, 0.4619], ["Ge", 0.2176, 0.2301, 0.4628], ["Ge", 0.9837, 0.4749, 0.4545], ["Ge", 0.2623, 0.7601, 0.473], ["Ge", 0.4643, 0.9822, 0.4636], ["Ge", 0.7647, 0.2758, 0.4681], ["Ge", 0.5035, 0.518, 0.4583], ["Ge", 0.7284, 0.7289, 0.4588], ["Ge", 0.3602, 0.1191, 0.416], ["Ge", 0.3605, 0.6297, 0.4166], ["Ge", 0.8646, 0.1294, 0.4183], ["Ge", 0.8699, 0.6212, 0.4135], ["Si", 0.1215, 0.3657, 0.412], ["Si", 0.1246, 0.8707, 0.4221], ["Si", 0.623, 0.3743, 0.4188], ["Si", 0.6191, 0.8807, 0.4199], ["Si", 0.2413, 0.9925, 0.371], ["Si", 0.2462, 0.497, 0.3704], ["Si", 0.745, 0.9986, 0.3724], ["Si", 0.7442, 0.4939, 0.3702], ["Ge", 0.9945, 0.244, 0.3686], ["Ge", 0.0022, 0.752, 0.3718], ["Ge", 0.4977, 0.2481, 0.3726], ["Ge", 0.4988, 0.7528, 0.3717], ["Ge", 0.1264, 0.1236, 0.3241], ["Ge", 0.3736, 0.3764, 0.3241], ["Ge", 0.1264, 0.6236, 0.3241], ["Ge", 0.3736, 0.8764, 0.3241], ["Ge", 0.6264, 0.1236, 0.3241], ["Ge", 0.8736, 0.3764, 0.3241], ["Ge", 0.6264, 0.6236, 0.3241], ["Ge", 0.8736, 0.8764, 0.3241], ["Ge", 0.0014, 0.9986, 0.2768], ["Ge", 0.2486, 0.2514, 0.2768], ["Ge", 0.0014, 0.4986, 0.2768], ["Ge", 0.2486, 0.7514, 0.2768], ["Ge", 0.5014, 0.9986, 0.2768], ["Ge", 0.7486, 0.2514, 0.2768], ["Ge", 0.5014, 0.4986, 0.2768], ["Ge", 0.7486, 0.7514, 0.2768], ["Ge", 0.3736, 0.1236, 0.2305], ["Ge", 0.3736, 0.6236, 0.2305], ["Ge", 0.8736, 0.1236, 0.2305], ["Ge", 0.8736, 0.6236, 0.2305], ["Si", 0.1264, 0.3764, 0.2305], ["Si", 0.1264, 0.8764, 0.2305], ["Si", 0.6264, 0.3764, 0.2305], ["Si", 0.6264, 0.8764, 0.2305], ["Si", 0.2486, 0.9986, 0.1852], ["Si", 0.2486, 0.4986, 0.1852], ["Si", 0.7486, 0.9986, 0.1852], ["Si", 0.7486, 0.4986, 0.1852], ["Ge", 0.0014, 0.2514, 0.1852], ["Ge", 0.0014, 0.7514, 0.1852], ["Ge", 0.5014, 0.2514, 0.1852], ["Ge", 0.5014, 0.7514, 0.1852], ["Ge", 0.1264, 0.1236, 0.1389], ["Ge", 0.3736, 0.3764, 0.1389], ["Ge", 0.1264, 0.6236, 0.1389], ["Ge", 0.3736, 0.8764, 0.1389], ["Ge", 0.6264, 0.1236, 0.1389], ["Ge", 0.8736, 0.3764, 0.1389], ["Ge", 0.6264, 0.6236, 0.1389], ["Ge", 0.8736, 0.8764, 0.1389], ["Ge", 0.0025, 0.0034, 0.0908], ["Ge", 0.2504, 0.2524, 0.0867], ["Ge", 0.0077, 0.4962, 0.0888], ["Ge", 0.2491, 0.7504, 0.0932], ["Ge", 0.5, 0.0073, 0.0916], ["Ge", 0.752, 0.2456, 0.0905], ["Ge", 0.506, 0.4967, 0.0919], ["Ge", 0.7527, 0.7445, 0.0917], ["Ge", 0.3829, 0.13, 0.0389], ["Ge", 0.3795, 0.6285, 0.0486], ["Ge", 0.8788, 0.1244, 0.0399], ["Ge", 0.8796, 0.6199, 0.0424], ["Si", 0.1398, 0.3897, 0.0363], ["Si", 0.1352, 0.8822, 0.0481], ["Si", 0.6269, 0.368, 0.0458], ["Si", 0.6334, 0.8826, 0.0511], ["Si", 0.2782, 0.9735, 0.0013], ["Si", 0.2907, 0.5098, 0.9941], ["Si", 0.7725, 0.968, 0.0027], ["Si", 0.7691, 0.4683, 0.0036], ["Ge", 0.9943, 0.271, 0.9913], ["Ge", 0.9966, 0.7745, 0.0028], ["Ge", 0.4865, 0.2861, 0.9864], ["Ge", 0.4912, 0.778, 0.0077], ["Y", 0.1193, 0.7333, 0.6034], ["O", 0.6598, 0.7334, 0.7714], ["Hf", 0.8607, 0.8539, 0.5581], ["O", 0.6079, 0.6643, 0.8628], ["O", 0.3797, 0.2179, 0.6758], ["O", 0.619, 0.6213, 0.478], ["O", 0.125, 0.94, 0.7966], ["O", 0.8829, 0.0287, 0.8537], ["O", 0.6907, 0.5812, 0.6852], ["Hf", 0.9685, 0.1961, 0.8713], ["O", 0.7043, 0.0082, 0.9587], ["O", 0.6067, 0.2719, 0.7251], ["O", 0.1678, 0.2732, 0.8602], ["Hf", 0.0237, 0.8968, 0.8501], ["O", 0.3821, 0.921, 0.7894], ["O", 0.9746, 0.3077, 0.5712], ["Hf", 0.1637, 0.6822, 0.9047], ["Y", 0.0528, 0.115, 0.5627], ["Hf", 0.433, 0.3442, 0.6322], ["O", 0.3862, 0.4312, 0.8658], ["O", 0.2275, 0.0918, 0.5941], ["Hf", 0.9517, 0.4855, 0.5599], ["O", 0.5055, 0.2422, 0.803], ["O", 0.8175, 0.4144, 0.7622], ["O", 0.056, 0.7488, 0.9504], ["O", 0.9416, 0.6875, 0.5782], ["Y", 0.4833, 0.2717, 0.8812], ["O", 0.1188, 0.5379, 0.5844], ["O", 0.315, 0.4466, 0.7823], ["Hf", 0.7433, 0.7612, 0.83], ["O", 0.9049, 0.3633, 0.8664], ["O", 0.0624, 0.4666, 0.8043], ["O", 0.9444, 0.9762, 0.5146], ["O", 0.5238, 0.8061, 0.6751], ["Hf", 0.717, 0.1593, 0.6973], ["O", 0.6734, 0.9344, 0.8274], ["O", 0.1058, 0.5179, 0.8882], ["Y", 0.4687, 0.563, 0.8214], ["O", 0.0981, 0.0562, 0.8743], ["O", 0.0526, 0.2267, 0.9371], ["Hf", 0.2266, 0.1515, 0.9131], ["O", 0.2552, 0.5936, 0.9534], ["O", 0.7892, 0.754, 0.511], ["O", 0.8085, 0.1891, 0.9058], ["Y", 0.5207, 0.6117, 0.6584], ["Y", 0.52, 0.84, 0.7432], ["O", 0.6927, 0.5172, 0.9617], ["O", 0.7835, 0.505, 0.5724], ["O", 0.5623, 0.7346, 0.9588], ["O", 0.4771, 0.0717, 0.5108], ["O", 0.4962, 0.2121, 0.5908], ["Y", 0.6888, 0.145, 0.582], ["Hf", 0.911, 0.2866, 0.6376], ["Hf", 0.7884, 0.0048, 0.7793], ["Hf", 0.6871, 0.6717, 0.9213], ["O", 0.086, 0.9854, 0.6881], ["Y", 0.8508, 0.6492, 0.6484], ["O", 0.606, 0.7102, 0.6001], ["O", 0.2598, 0.2938, 0.5128], ["O", 0.8627, 0.3726, 0.9764], ["Hf", 0.2653, 0.7905, 0.8065], ["O", 0.9071, 0.1081, 0.615], ["O", 0.3299, 0.1146, 0.8551], ["Hf", 0.75, 0.5785, 0.7484], ["O", 0.8894, 0.6615, 0.7214], ["O", 0.0603, 0.5095, 0.504], ["O", 0.0081, 0.7784, 0.6621], ["Hf", 0.1867, 0.1152, 0.8099], ["O", 0.0058, 0.7178, 0.8629], ["O", 0.8032, 0.8397, 0.6288], ["O", 0.888, 0.2305, 0.7009], ["O", 0.021, 0.9169, 0.5908], ["Hf", 0.2186, 0.4428, 0.8418], ["Hf", 0.7552, 0.371, 0.9105], ["Hf", 0.9507, 0.5394, 0.8516], ["O", 0.5261, 0.4785, 0.6068], ["O", 0.8528, 0.9769, 0.717], ["Y", 0.2546, 0.5737, 0.7298], ["O", 0.2185, 0.616, 0.6577], ["Y", 0.995, 0.3357, 0.7537], ["O", 0.2467, 0.1765, 0.7529], ["O", 0.4636, 0.9552, 0.5974], ["O", 0.4493, 0.4949, 0.5126], ["Y", 0.208, 0.1294, 0.6744], ["O", 0.8722, 0.8699, 0.9886], ["O", 0.0229, 0.1888, 0.8033], ["O", 0.4094, 0.4587, 0.6882], ["O", 0.7662, 0.8201, 0.8957], ["O", 0.6234, 0.0144, 0.7495], ["O", 0.8714, 0.3907, 0.4838], ["O", 0.7315, 0.264, 0.6393], ["O", 0.5929, 0.4851, 0.7736], ["Y", 0.2558, 0.4812, 0.5352], ["O", 0.3697, 0.8712, 0.4874], ["Y", 0.0068, 0.8146, 0.7356], ["O", 0.5799, 0.0944, 0.8791], ["Hf", 0.7297, 0.0212, 0.8944], ["O", 0.1969, 0.8371, 0.8688], ["O", 0.7251, 0.2213, 0.5189], ["Hf", 0.6131, 0.8832, 0.6219], ["O", 0.3969, 0.6924, 0.7688], ["O", 0.6619, 0.0416, 0.6516], ["O", 0.2134, 0.0236, 0.9578], ["O", 0.0937, 0.2661, 0.6506], ["O", 0.831, 0.6162, 0.8101], ["Hf", 0.6705, 0.3259, 0.7889], ["Hf", 0.9397, 0.9546, 0.6526], ["O", 0.3681, 0.2255, 0.9398], ["Y", 0.4078, 0.3071, 0.7408], ["O", 0.2328, 0.6926, 0.5243], ["Hf", 0.3921, 0.0864, 0.5678], ["O", 0.3999, 0.4212, 0.9836], ["O", 0.1584, 0.7224, 0.7611], ["O", 0.1081, 0.1234, 0.4866], ["O", 0.2838, 0.3879, 0.6043], ["O", 0.5957, 0.3026, 0.9413], ["O", 0.128, 0.4351, 0.7111], ["O", 0.9559, 0.4687, 0.6373], ["O", 0.8142, 0.5509, 0.8972], ["O", 0.8935, 0.855, 0.7992], ["Hf", 0.1451, 0.4502, 0.6443], ["O", 0.3759, 0.874, 0.9868], ["Y", 0.5047, 0.0516, 0.8159], ["Y", 0.6173, 0.5691, 0.5532], ["O", 0.7749, 0.1776, 0.7829], ["O", 0.7114, 0.9536, 0.5659], ["O", 0.2795, 0.6359, 0.8452], ["O", 0.6548, 0.366, 0.8561]]}, "definitions": "The barrier for holes is the channel's valence edge less the insulator's, and that for electrons is the insulator's conduction edge less the channel's. By our own rule, the glass's valence edge passes over one filled level for every 20 anions, which in oxides usually puts it 0.2 to 0.7 eV under the highest, and with nitrogen can put it further. Its conduction edge passes over up to as many empty levels that are spread over fewer than ten atoms.", "run_times": ["r²SCAN and HSE06 on the channel's crystal in our DFT code (8 atoms): 227 s on 16 vCPUs (AMD EPYC).", "melt, quench and vibrations of the glass with PET-MAD, 6 runs (98 atoms): 840 to 2,574 s each on 4 vCPUs (AMD EPYC, Intel Xeon).", "r²SCAN relaxation of the glass in our DFT code, 6 runs (98 atoms): 110 to 1,325 s each on 16 vCPUs (AMD EPYC, Intel Xeon).", "levels of the glass in our DFT code, once with HSE06 and twice with dielectric-dependent PBE0, 6 runs (98 atoms): 412 to 1,794 s each on 16 vCPUs (AMD EPYC, Intel Xeon).", "melt and quench of the insulator on the channel with PET-MAD, 10 runs (216 atoms): 558 to 993 s each on 16 vCPUs (AMD EPYC, Intel Xeon).", "r²SCAN relaxation of the stack in our DFT code, 10 runs (216 atoms): 238 to 813 s each on 16 vCPUs (AMD EPYC, Intel Xeon)."]}